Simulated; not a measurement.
{"formula": "KAuNpS3", "space_group": "Cmcm", "property": "Mössbauer parameters", "of": {"nucleus": "197Au"}, "method": {"name": "r²SCAN+rVV10", "program": "dft", "known_error": "Those of linear gold(I) were 11 to 38% too small, and those of square-planar gold(III) up to 1.9 mm/s off, most of all where the measured one is near zero. These runs use the DFT code's usual PAW data, as the ground state did."}, "notes": ["The hyperfine field rests on the calculated magnetic order, leaves out its orbital and dipolar parts, which can be as large, and isn't given as a value. It has hardly been tested at this nucleus, and may be several times off.", "Spin–orbit coupling is left out, which can move the gradients at and beside Au and Np. In our tests it moved some heavy elements' by next to nothing, and Bi's in Bi₂Se₃ by over half.", "The gradients are those of the magnetic state, whose order, uneven filling of the orbitals or slight distortion can give a site a gradient or an asymmetry that the structure's symmetry forbids.", "The remaining notes are on the crystal's structure and ground state.", "A partly filled 5f shell has several states in r²SCAN, and a calculation can end in one that is up to 0.1 eV per atom above the lowest, with another gap and another ranking of the magnetic orders.", "The ground state's moments on neptunium are the spins alone, without the orbital moments that spin–orbit coupling brings. The real moments on neptunium, and their order, may be quite different, or they may vanish.", "r²SCAN puts the filled 5f levels of neptunium too high and the empty ones too low, so the real gap may be much wider than r²SCAN's.", "With spin–orbit coupling a gap in r²SCAN+rVV10 is usually too narrow, so it needn't be nearer the real one than the gap without.", "r²SCAN+rVV10 can choose the wrong magnetic order, or give one to a crystal that really has none."], "values": {"sites": {"Au": {"isomer_shift_mm_per_s": null, "quadrupole_splitting_mm_per_s": -2.14, "Vzz_1e21_V_per_m2": -20.0, "asymmetry": 0.26, "Vzz_axis": "along c", "contact_hyperfine_field_T": null}}}, "structure": {"cell": {"a": 4.056, "b": 13.873, "c": 10.331}, "sites": [["K", "4c", 0, 0.2606, 0.25], ["Au", "4c", 0, 0.5576, 0.25], ["Np", "4a", 0, 0, 0], ["S", "4c", 0, 0.9377, 0.25], ["S", "8f", 0, 0.3706, 0.5386]], "relaxed_in": "r²SCAN+rVV10", "starting_structure": "a calculated one from the Alexandria database"}, "ground_state": {"method": "r²SCAN+rVV10", "program": "dft", "energy_above_hull_meV_per_atom": 0, "magnetic_order": "antiferromagnetic", "kind_of_order_is_decided_in_this_method": false}, "notes_on_the_results": {"notes": ["The parameters are for atoms at rest. Velocities are for the γ ray of 77.3 keV. The splitting has the sign of eQVzz, for the ground level's tabulated quadrupole moment Q of +547 mb (Stone, IAEA, INDC(NDS)-0833, 2021).", "At Au the isomer shift comes out as −0.39 mm/s.", "At Au the calculation gives a contact hyperfine field of size 3.3 T.", "The isomer shift is against a source in Pt, from the density at the nucleus by a straight line that is fitted to the measured shifts of 12 sites. It misses those by nearly a fifth of their range, so the shift isn't given as a value."]}, "run_times": {"this_property": ["r²SCAN+rVV10 single point with electric field gradients, 3 runs (24 atoms, 72 k-points, spin-polarised): 5.2 to 10 min each on 4 vCPUs (Intel Xeon), summing to 21 min.", "r²SCAN+rVV10 search for the lowest filling of the orbitals with electric field gradients (24 atoms, 72 k-points, spin-polarised): 89 min on 4 vCPUs (Intel Xeon).", "Together these used 7.3 vCPU-hours."]}}